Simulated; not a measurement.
{"formula": "Cu2InAlS4", "space_group": "I-42m", "property": "point defect", "of": {"defect": "Mg on Al's site"}, "method": {"name": "r²SCAN supercell at one k-point, searched from several starting structures in PBEsol, corrected for its size, and set against HSE06's band edges", "program": "VASP 6.6.1, with our DFT code for the band edges and the permittivity, and pydefect 0.10.1 for the correction", "known_error": "Twenty-four acceptors' levels were 0.26 eV from measured ones on average, and mostly too deep; formation energies were 0.5 eV off for Schottky and Frenkel pairs, nearly all in halides, and a like calculation of neutral oxygen vacancies was 0.8 eV off."}, "notes": ["Charges from +1 to −1 were calculated, in a supercell of 48 atoms whose images lie 10.1 Å apart. There, at one mean-value k-point, away from Γ, VASP relaxed six defect structures with PBEsol, and then, with r²SCAN, the best at each charge that the defect held. A relaxation stops, often at its first step in the second functional, once it is predicted to gain under 4 meV more in the first or 8 meV in the second, and that gain is counted. One that runs out of steps may have up to 50 meV left. The size correction (after Kumagai and Oba) uses a static permittivity of 8.7 to 9.8 by axis.", "The remaining notes are on the crystal's structure and ground state.", "r²SCAN puts Cu's and Ag's filled d levels too high, so such a compound's gap is typically 0.6 to 1.1 eV too narrow, and can close."], "caution": "Some of these results are doubtful; see the notes after them.", "values": {"host_band_gap_eV": 1.76, "stable_charges": [0, -1], "transition_levels": [{"charges": "0/-1", "above_valence_band_eV": 0.15, "below_conduction_band_eV": 1.61, "kind": "probably a shallow acceptor"}], "formation_energy_with_fermi_level_at_valence_band_top_eV": {"0": 1.01, "-1": 1.16}, "formation_energy_with_fermi_level_in_mid_gap_eV": 0.28, "growth_for_these_energies": {"favours_the_defect": "most", "chemical_potentials_from_elements_at_0_K_eV": {"Mg": -3.22, "Al": -3.1}, "in_equilibrium_with": ["solid MgS from the Materials Project", "solid Cu₂InS₃ from Alexandria"]}, "unpaired_electrons": {"0": 1, "-1": 0}}, "structure": {"cell": {"a": 5.416, "c": 10.739}, "sites": [["Cu", "4d", 0, 0.5, 0.25], ["In", "2a", 0, 0, 0], ["Al", "2b", 0, 0, 0.5], ["S", "8i", 0.2325, 0.2325, 0.3689]], "relaxed_in": "r²SCAN", "starting_structure": "a calculated one from the Alexandria database"}, "ground_state": {"method": "r²SCAN", "program": "our DFT code", "energy_above_hull_meV_per_atom": 4, "magnetic_order": "none"}, "notes_on_the_results": {"notes": ["Aligned by the mean electrostatic potential, HSE06's valence-band top lies 0.76 eV below r²SCAN's, and its conduction-band bottom 0.09 eV above r²SCAN's, whose gap is 0.91 eV with the supercell's settings. Unless it is said below, a deep level stays put while those edges move, so its depth changes by that edge's shift.", "At a charge of 0 the hole has a wide orbital made of the band's own states, so that hole's energy is counted from the valence-band top, and moves with it from r²SCAN to HSE06.", "At a charge of −1, it has 4 S at 2.40 Å, where Al had 4 S at 2.27 Å. At a charge of 0, with one unpaired electron, it has 4 S at 2.40 Å, where Al had 4 S at 2.27 Å.", "These energies put the crystal 4 meV per atom above its competing phases of other formulas, which is within the functional's error, so it is taken as level with them, which narrows the chemical potentials' range or fixes them.", "With the Fermi level less than 0.60 eV below the conduction-band bottom its energy is below zero, so it would form until it had pushed the Fermi level back.", "The level (0/−1) is probably shallow, since nearly all of its depth is the correction for the cell's size. Only the nearest neighbours are listed, so longer bonds may be left out."]}, "run_times": {"this_property": ["Our DFT code, r²SCAN single point (8 atoms, 75 k-points): 8 s on 4 vCPUs (AMD EPYC).", "Our DFT code, HSE06 single point with band energies (8 atoms, 5×5×5 k-mesh, bands at 1 k-point): 44 s on 16 vCPUs (AMD EPYC).", "Our DFT code, r²SCAN single point with band energies (8 atoms, 147 k-points, bands at 4 k-points): 9 s on 4 vCPUs (AMD EPYC).", "Our DFT code, r²SCAN DFPT Γ-point phonons, permittivity and Born charges with their ground state (8 atoms, 147 k-points, 9×9×9 k-mesh for the density and further k-points of its own for the field's response): 49 s on 16 vCPUs (AMD EPYC).", "pydefect, finite-size charge corrections, 5 runs: 2 to 3 s each on 4 vCPUs (AMD EPYC), summing to 11 s.", "Its runs, timed or not, include those on the perfect crystal, and any on an element, but not those behind its hull of competing phases."]}}